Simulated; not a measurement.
{"formula": "Hf2MnPd9", "space_group": "P4/mmm", "property": "magnetic ground state among collinear orders", "method": {"name": "r²SCAN", "program": "dft", "known_error": "On metals of V to Ni other than oxides and halides in our tests, it told rightly whether a magnet has a net moment or is an antiferromagnet in 82 of 96, made strong magnets' net moments 14% too large on average, and gave moments to 13 of 22 that have no magnetic order. Its competing phases and elements may have used any of our builds. Put on one zero, their energies agreed within 0.13 meV per atom in nine of ten, but about one magnetic run in fifty ended in another state."}, "notes": ["The moments are spins alone, and a site's is that within a sphere whose radius is about 0.4 of its atom's shortest bond.", "A label such as Pd1 counts that element's sites, in the structure's order.", "The values with spin–orbit coupling rest on a further run, with no atom moved and the spins started along c. All the others leave it out.", "Moments that are too large can reverse the polarisation's sign, as they do in iron.", "In our tests r²SCAN made most magnetic metals' net moments too large, a few by over half. A weak moment can be several times too large, and even a large one may not be real."], "caution": "Some of these results are doubtful; see the notes after them.", "structure": {"cell": {"a": 3.961, "c": 11.862}, "sites": [["Hf", "2g", 0, 0, 0.3276], ["Mn", "1a", 0, 0, 0], ["Pd", "1c", 0.5, 0.5, 0], ["Pd", "2e", 0, 0.5, 0.5], ["Pd", "2h", 0.5, 0.5, 0.3337], ["Pd", "4i", 0, 0.5, 0.166]], "relaxed_in": "r²SCAN", "starting_structure": "a calculated one from the Alexandria database"}, "values": {"magnetic_order": "ferromagnetic", "kind_of_order_is_decided_in_this_method": true, "net_moment_μB_per_formula_unit": 4.4, "magnetisation_T": 0.28, "site_moments_μB": {"Mn": 4.25, "Pd1": 0.05, "Pd4": 0.05}, "spin_polarisation_at_fermi_level_percent": -10, "with_spin_orbit": {"sizes_of_spin_moments_μB": {"Mn": 4.26}, "net_spin_moment_μB_per_formula_unit": 4.48}, "without_it_on_the_same_k_points": {"sizes_of_spin_moments_μB": {"Mn": 4.27}, "net_spin_moment_μB_per_formula_unit": 4.48}, "list_of_orders": [{"order": "parallel spins", "energy_meV_per_magnetic_atom": 0}, {"order": "spins opposed in none of the Mn–Mn pairs at 3.96 Å and all at 11.84 Å", "energy_meV_per_magnetic_atom": 11.3}, {"order": "spins opposed in 1/4 of the Mn–Mn pairs at 3.96 Å and none at 11.84 Å", "energy_meV_per_magnetic_atom": 40}, {"order": "spins opposed in half of the Mn–Mn pairs at 3.96 Å and none at 11.84 Å", "energy_meV_per_magnetic_atom": 59}, {"order": "spins opposed in all of the Mn–Mn pairs at 3.96 Å and none at 11.84 Å", "energy_meV_per_magnetic_atom": 77}]}, "ground_state": {"method": "r²SCAN", "program": "dft", "energy_above_hull_meV_per_atom": 0}, "notes_on_the_results": {"notes": ["By their coarse meshes of k-points, the list's energies can be several meV off.", "The polarisation is averaged over about 0.1 eV, and is negative since it favours the minority spin.", "This is the lowest state found from seven collinear starts. The list's distances and energies, per Mn, are from rougher runs with fewer k-points, on the structure relaxed from parallel spins. With the two compared states relaxed and with the full k-points, the best other state lies 8.5 meV per Mn higher. The list leaves out further states, from +60 up."]}}